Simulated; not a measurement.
{"formula": "CsZn2PuBr8", "space_group": "R-3", "property": "refractive index and optical absorption", "method": {"name": "r²SCAN+rVV10 by independent particles, moved to HSE06's gap, without excitons, local fields, phonons or spin–orbit coupling", "program": "dft", "known_error": "We have no test on magnets, and in our tests on 54 other crystals with direct gaps over 1.2 eV, it missed the refractive index measured below the gap by 3% on average."}, "notes": ["Spin–orbit coupling, which is left out, splits a partly filled f shell, and may change the gap and this spectrum markedly.", "The onsets share the error of HSE06's gap. We have no test on such magnets, and in our tests on four magnetic dioxides of actinides HSE06 missed the measured gap by 0.3 eV on average.", "Coordinates of k are in the reciprocal axes of the conventional cell.", "The remaining notes are on the crystal's structure and ground state.", "A partly filled 5f shell has several states in r²SCAN, and a calculation can end in one that is up to 0.1 eV per atom above the lowest, with another gap and another ranking of the magnetic orders.", "r²SCAN puts the filled 5f levels of plutonium too high and the empty ones too low, so the real gap may be much wider than r²SCAN's, as it was by 1.5 to 2 eV in our tests of three dioxides.", "With spin–orbit coupling a gap in r²SCAN+rVV10 is usually too narrow, so it needn't be nearer the real one than the gap without.", "r²SCAN+rVV10 can choose the wrong magnetic order, or give one to a crystal that really has none."], "caution": "Some of these results are doubtful; see the notes after them.", "values": {"refractive_index_at_long_wavelengths": 1.8, "electronic_permittivity": 3.23, "refractive_index_at_589_nm": 1.83, "refractive_index_at_589_nm_by_polarisation": {"across c": 1.82, "along c": 1.84}, "birefringence_at_long_wavelengths": 0.017, "birefringence_at_589_nm": 0.018, "abbe_number": 37, "onset_of_direct_absorption_at_1_per_μm_eV": 4.01, "onset_above_band_gap_eV": 0.82, "onset_of_direct_absorption_at_10_per_μm_eV": 5.75, "direct_absorption_at_589_nm_per_μm": 0, "efficiency_of_an_ideal_solar_cell_0.5_μm_thick_by_direct_absorption_percent": 0.4}, "structure": {"cell": {"a": 6.772, "c": 29.365}, "sites": [["Cs", "3a", 0, 0, 0], ["Zn", "6c", 0, 0, 0.2541], ["Pu", "3b", 0, 0, 0.5], ["Br", "6c", 0, 0, 0.3331], ["Br", "18f", -0.0066, 0.3156, 0.1096]], "relaxed_in": "r²SCAN+rVV10", "starting_structure": "a calculated one from the Alexandria database"}, "ground_state": {"method": "r²SCAN+rVV10", "program": "dft", "energy_above_hull_meV_per_atom": 36, "magnetic_order": "ferromagnetic", "kind_of_order_is_decided_in_this_method": false}, "notes_on_the_results": {"notes": ["Every transition is moved up by 2.16 eV, which makes the least direct gap 3.22 eV, as in HSE06. The band gap in HSE06 is 3.19 eV, and without phonons nothing is absorbed between the two.", "The transition across r²SCAN+rVV10's least direct gap, at a point near k = (0.22, 0.17, 0.06), is forbidden or nearly so: its Kane energy 2|p|²/m is under 0.01 eV. No transition at that point up to 3.0 eV higher has a mean Kane energy of 1 eV.", "Direct absorption that is under 1 per μm, but can still matter in a thick piece, begins at the least direct gap of 3.22 eV.", "Some polarisation reaches 1 per μm at 3.80 eV, and each has done so by 4.09 eV. But they don't all reach it at once until 4.86 eV. By axis, it is first reached at 4.10 eV across c and 3.99 eV along c.", "Sunlight (AM1.5G) offers 1.1 mA/cm² above the band gap of 3.19 eV, of which a film 500 nm thick on a mirror, with no reflection at its front, absorbs 0.1. With only the radiative loss of a perfect absorber with that gap, a film's efficiency would be 0.4%. That is as uncertain as the absorption near the edge.", "The shift exceeds the gap that it corrects, so the strength of the absorption near the edge is uncertain. Where that absorption is strong, the index is uncertain too, even at long wavelengths. In a magnet one shift for all transitions is crude, and those within an ion's own shell, which colour many such crystals, are missing. Its magnetic order, with its orbitals, has less symmetry than the given structure, and so adds to any difference between polarisations. Domains, or warmth, would average that part out. With Pu, spin–orbit coupling could lower the edge by anything from almost nothing to about 1.2 eV, and no value from this spectrum is corrected for that. If p, d or f levels of Pu form a band edge, spin–orbit coupling mixes them, which can brighten a weak or forbidden transition, though not one that parity forbids, and can shrink the spread between polarisations. r²SCAN+rVV10 misplaces the f levels of Pu, so the transitions from or to them are unreliable.", "The order of its spins splits polarisations that the given structure makes alike, so the spread of the onsets is unsure, and the birefringence may owe something to that order.", "The remaining notes are on the crystal's structure and ground state.", "The crystal's relaxation moved far from the starting structure.", "The ground state's moments on plutonium are the spins alone, without the orbital moments that spin–orbit coupling brings. The real moments on plutonium, and their order, may be quite different, or they may vanish.", "The magnetic order is undecided, since the lowest states are too close to rank with confidence.", "A distortion to a lower symmetry strains the crystal by up to 0.3%, which is averaged out in the structure that is given."]}, "run_times": {"this_property": ["HSE06 single point with band energies, 2 runs (12 atoms, 18 k-points, bands at 10 k-points, spin-polarised): 8.5 to 13 min each on 16 vCPUs (Intel Xeon).", "PBEsol+U single point, 2 runs (12 atoms, 12 k-points, spin-polarised): 27 s to 2.5 min each on 4 vCPUs (Intel Xeon).", "PBEsol+U search for the lowest filling of the orbitals (12 atoms, 12 k-points, spin-polarised, light settings): 3.3 min on 4 vCPUs (Intel Xeon).", "r²SCAN+rVV10 single point with independent-particle optics, 2 runs (12 atoms, 108 k-points, spin-polarised): 14 min (1 k-point for the optics, 32 empty bands) and 24 min (80 empty bands, k·p interpolation between the k-points) on 16 vCPUs (Intel Xeon).", "Together these used 16 vCPU-hours."]}}